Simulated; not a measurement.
{"material": "CuZn on 3C-SiC(110)", "family": "contacts to silicon carbide", "design": {"semiconductor": "3C-SiC", "face": "(110)", "contact": "CuZn"}, "name": "CuZn on 3C-SiC(110)", "semiconductor": "3C-SiC", "semiconductor_face": "(110)", "contact": "CuZn", "contact_structure": "relaxed from COD 9008814", "contact_space_group": "Pm-3m", "spin": "none, so any magnetic order is left out", "terminating_element": null, "segregated_element": null, "method": "Periodic cells of alternating semiconductor and contact, each with two interfaces and its own orientation of the contact, which takes the strain. The learned potential PET-MAD chose each cell's endings and arrangement. Our DFT code then relaxed all but the semiconductor's middle in r²SCAN (PAW, 480 eV). A barrier joins r²SCAN's Fermi level to the bulk's HSE06 band edges through the electrostatic potential in that middle, with spin–orbit coupling in the valence edge. It and the interface energy are means of the cell's two interfaces. The interface energy is against the bulk semiconductor and the strained contact, whose strain energy is the learned potential's, at the chemical potentials given, which are in the middle of any range that is left free, and against the pure element for any added atoms. That with no reservoir has each cell at the potentials that favour it least, of those that the two crystals allow. A relaxation has settled once its forces are under 0.12 eV/Å and the next step promises under 0.03 eV, or once they are under 0.35 eV/Å and two steps have gained under 0.03 eV.", "check_against_measurements": {"summary": "This method failed its comparison with measurements on such contacts. Against 8 published barriers of cleanly laid or reacted contacts on bare 6H-SiC, it was 0.39 eV off (root mean square), and 0.18 eV too high on average. Seven more, on oxygen-covered 3C-SiC, were 0.71 eV too low. Over all 15, the difference between two contacts was 0.51 eV off, which is worse than the 0.41 eV of predicting none, and had the right sign in only 12 of 23 pairs that differ by 0.2 eV or more. Most compounds, and interface energies, are unchecked. The calculated gaps are 0.11 to 0.14 eV under the measured ones in Hara's thesis (Kyoto University). So these values are this method's, and aren't known to be a real contact's.", "properties": {}}, "notes": ["every interface is clean and at 0 K; the search lets the outer 3 to 4 Å of each crystal mix, which for a reactive metal can take up most or all of the contact, as that may be only 11 Å thick", "the search is short and can miss the lowest arrangement, and the barriers have no image lowering or band bending", "the k-mesh is shifted to leave out the zone's centre, so states at a band's very edge aren't sampled; a negative barrier means that the Fermi level lies in the band, and its size is rough", "VASP supplied the band edges' small steps from the k-mesh to the true extrema, and the spin–orbit shift"], "electron_barrier_eV": 0.79, "hole_barrier_eV": 1.43, "hse06_band_gap_eV": 2.22, "interface_energy_J_per_m2": 2.19, "interface_energy_with_no_reservoir_J_per_m2": 2.22, "values_are": "means over the cells", "cells_without_a_result": 0, "barrier_standard_error_eV": 0.19, "barrier_standard_error_is": "from the 0.27 eV by which such a contact's cells usually scatter", "chemical_potentials_against_the_elements_eV": {"Si": -0.36, "C": -0.36, "Cu": -0.11, "Zn": -0.11}, "cells": [{"contact_face": "(100)", "contact_strains_percent": [5.5, -0.6], "area_angstrom2": 53.6, "formula": "C56Cu24Si56Zn28", "electron_barrier_eV": 0.71, "hole_barrier_eV": 1.52, "interface_energy_J_per_m2": 2.25, "k_mesh": [4, 4, 1], "largest_force_eV_per_angstrom": 0.088, "relaxation_settled": true, "thickest_mixed_layer_angstrom": 0.0, "contact_atoms": 52, "contact_atoms_over_3.6_angstrom_from_the_semiconductors": 32, "structure_from_the_learned_potential": {"lattice_angstrom": [[6.157, 0.0, 0.0], [0.0, 8.707, 0.0], [1.526, -0.785, 34.572]], "species": ["Zn", "Zn", "Zn", "Zn", "Zn", "Zn", "Cu", "Cu", "Cu", "Cu", "Cu", "Zn", "Cu", "Zn", "Zn", "Zn", "Zn", "C", "Si", "Si", "Si", "C", "Si", "C", "C", "C", "C", "Si", "Si", "C", "C", "Si", "Si", "Si", "C", "Si", "C", "Si", "C", "Si", "C", "Si", "C", "Si", "C", "Si", "C", "Si", "C", "Si", "C", "Si", "C", "Si", "C", "Si", "C", "Si", "C", "Si", "C", "Si", "C", "Si", "C", "Si", "C", "Si", "C", "Si", "C", "Si", "C", "Si", "C", "Si", "C", "Si", "C", "Si", "C", "Si", "C", "Si", "C", "Si", "C", "Si", "C", "Si", "C", "Si", "C", "Si", "C", "Si", "C", "Si", "Si", "Si", "Si", "C", "C", "C", "C", "C", "C", "C", "C", "Si", "Si", "Si", "Si", "Si", "Si", "C", "C", "C", "Si", "Si", "C", "C", "Si", "C", "C", "Si", "Si", "Si", "C", "Zn", "Zn", "Zn", "Zn", "Cu", "Zn", "Cu", "Cu", "Cu", "Cu", "Cu", "Zn", "Zn", "Zn", "Zn", "Zn", "Zn", "Cu", "Cu", "Cu", "Cu", "Cu", "Cu", "Zn", "Zn", "Zn", "Zn", "Zn", "Zn", "Cu", "Cu", "Cu", "Cu", "Cu", "Cu"], "cartesian_positions_angstrom": [[2.93, 2.112, -13.111], [6.042, 5.204, -12.928], [0.148, 2.001, -12.917], [3.123, 5.168, -12.943], [2.944, 7.902, -12.73], [0.056, 7.9, -12.713], [1.482, 3.748, -11.819], [4.569, 3.459, -11.772], [4.551, 0.844, -11.623], [1.51, 6.292, -11.167], [4.6, 6.302, -11.134], [2.542, 1.877, -10.649], [0.061, 2.152, -10.32], [3.06, 8.196, -10.236], [0.049, 8.401, -10.202], [3.05, 4.637, -10.02], [6.115, 4.691, -10.002], [3.084, 3.278, -8.47], [4.626, 6.558, -8.455], [1.536, 6.545, -8.454], [4.623, 2.258, -8.449], [6.15, 3.305, -8.446], [1.53, 2.259, -8.402], [0.01, 7.575, -8.396], [3.076, 7.559, -8.38], [4.617, 1.086, -6.971], [1.538, 1.085, -6.943], [3.077, -0.005, -6.944], [0.002, -0.006, -6.944], [4.617, 5.427, -6.928], [1.541, 5.419, -6.926], [3.082, 4.352, -6.928], [6.154, 4.365, -6.917], [4.616, 6.536, -5.39], [3.08, 3.261, -5.388], [4.618, 2.176, -5.395], [3.078, 7.628, -5.386], [1.54, 6.535, -5.391], [6.156, 3.262, -5.388], [1.539, 2.177, -5.386], [6.156, 7.625, -5.386], [0.0, 0.0, -3.848], [4.618, 5.442, -3.848], [0.0, 4.354, -3.848], [4.618, 1.088, -3.848], [3.079, 0.0, -3.848], [1.539, 5.442, -3.848], [3.079, 4.354, -3.848], [1.539, 1.088, -3.848], [1.539, 2.177, -2.309], [0.0, 7.619, -2.309], [1.539, 6.531, -2.309], [0.0, 3.265, -2.309], [4.618, 2.177, -2.309], [3.079, 7.619, -2.309], [4.618, 6.531, -2.309], [3.079, 3.265, -2.309], [3.079, 4.354, -0.77], [1.539, 1.088, -0.77], [3.079, 0.0, -0.77], [1.539, 5.442, -0.77], [6.157, 4.354, -0.77], [4.618, 1.088, -0.77], [6.157, 0.0, -0.77], [4.618, 5.442, -0.77], [4.618, 6.531, 0.77], [3.079, 3.265, 0.77], [4.618, 2.177, 0.77], [3.079, 7.619, 0.77], [1.539, 6.531, 0.77], [0.0, 3.265, 0.77], [1.539, 2.177, 0.77], [0.0, 7.619, 0.77], [0.0, 0.0, 2.309], [4.618, 5.442, 2.309], [0.0, 4.354, 2.309], [4.618, 1.088, 2.309], [3.079, 0.0, 2.309], [1.539, 5.442, 2.309], [3.079, 4.354, 2.309], [1.539, 1.088, 2.309], [1.539, 2.177, 3.848], [0.0, 7.619, 3.848], [1.539, 6.531, 3.848], [0.0, 3.265, 3.848], [4.618, 2.177, 3.848], [3.079, 7.619, 3.848], [4.618, 6.531, 3.848], [3.079, 3.265, 3.848], [3.078, 4.353, 5.39], [1.54, 1.087, 5.388], [3.079, -0.002, 5.391], [1.539, 5.441, 5.389], [0.0, 4.353, 5.393], [4.617, 1.088, 5.388], [-0.0, -0.0, 5.39], [4.618, 5.44, 5.389], [4.618, 2.173, 6.93], [1.538, 6.528, 6.931], [4.618, 6.528, 6.931], [1.539, 2.173, 6.93], [3.079, 3.262, 6.929], [3.078, 7.617, 6.934], [6.156, 7.618, 6.932], [0.0, 3.262, 6.936], [4.618, 1.095, 8.469], [1.539, 5.434, 8.469], [1.539, 1.093, 8.468], [4.618, 5.433, 8.469], [3.078, 4.349, 8.468], [3.079, 0.002, 8.476], [-0.001, 0.004, 8.474], [0.0, 4.35, 8.48], [1.535, 6.538, 10.001], [4.621, 6.524, 10.011], [3.08, 7.589, 10.008], [-0.002, 7.599, 10.01], [3.077, 3.258, 10.024], [4.616, 2.171, 10.028], [1.541, 2.168, 10.028], [-0.001, 3.26, 10.054], [4.614, 1.025, 11.462], [3.07, 4.43, 11.485], [1.551, 1.038, 11.478], [1.532, 5.474, 11.528], [0.005, 4.431, 11.532], [3.077, 0.007, 11.536], [0.009, 0.022, 11.537], [4.622, 5.448, 11.55], [1.496, 6.845, 13.09], [4.581, 6.809, 13.096], [1.599, 1.844, 13.292], [4.596, 1.623, 13.335], [1.598, 4.299, 13.399], [4.086, 4.016, 13.721], [-0.001, 8.476, 14.195], [3.039, 8.442, 14.265], [6.091, 2.973, 14.726], [6.065, 5.556, 14.822], [3.038, 5.888, 14.894], [1.601, 1.346, 15.793], [4.453, 1.373, 15.838], [4.691, 7.312, 15.972], [1.685, 4.158, 15.998], [1.378, 7.3, 15.969], [4.435, 4.191, 16.204], [6.137, 5.659, 17.388], [6.178, 2.759, 17.374], [6.117, 8.792, 17.364], [3.008, 5.852, 17.442], [2.978, 2.676, 17.547], [3.039, 8.642, 17.39], [1.408, 7.212, 18.765], [1.49, 4.312, 18.812], [1.476, 1.288, 18.897], [4.665, 7.206, 18.75], [4.588, 4.269, 18.833], [4.603, 1.354, 18.853], [6.107, 5.823, 20.213], [6.173, 2.818, 20.209], [6.119, 8.526, 20.355], [3.046, 5.793, 20.185], [2.973, 2.905, 20.199], [3.044, 8.44, 20.15]]}, "structure_relaxed_in_r2scan": {"lattice_angstrom": [[6.157, 0.0, 0.0], [0.0, 8.707, 0.0], [1.534, -0.755, 34.427]], "species": ["Zn", "Zn", "Zn", "Zn", "Zn", "Zn", "Cu", "Cu", "Cu", "Cu", "Cu", "Zn", "Cu", "Zn", "Zn", "Zn", "Zn", "C", "Si", "Si", "Si", "C", "Si", "C", "C", "C", "C", "Si", "Si", "C", "C", "Si", "Si", "Si", "C", "Si", "C", "Si", "C", "Si", "C", "Si", "C", "Si", "C", "Si", "C", "Si", "C", "Si", "C", "Si", "C", "Si", "C", "Si", "C", "Si", "C", "Si", "C", "Si", "C", "Si", "C", "Si", "C", "Si", "C", "Si", "C", "Si", "C", "Si", "C", "Si", "C", "Si", "C", "Si", "C", "Si", "C", "Si", "C", "Si", "C", "Si", "C", "Si", "C", "Si", "C", "Si", "C", "Si", "C", "Si", "Si", "Si", "Si", "C", "C", "C", "C", "C", "C", "C", "C", "Si", "Si", "Si", "Si", "Si", "Si", "C", "C", "C", "Si", "Si", "C", "C", "Si", "C", "C", "Si", "Si", "Si", "C", "Zn", "Zn", "Zn", "Zn", "Cu", "Zn", "Cu", "Cu", "Cu", "Cu", "Cu", "Zn", "Zn", "Zn", "Zn", "Zn", "Zn", "Cu", "Cu", "Cu", "Cu", "Cu", "Cu", "Zn", "Zn", "Zn", "Zn", "Zn", "Zn", "Cu", "Cu", "Cu", "Cu", "Cu", "Cu"], "cartesian_positions_angstrom": [[2.943, 2.091, -13.084], [6.021, 5.156, -12.898], [0.129, 1.949, -12.877], [3.118, 5.089, -12.891], [2.967, 7.887, -12.7], [0.023, 7.876, -12.703], [1.451, 3.721, -11.789], [4.568, 3.415, -11.746], [4.536, 0.826, -11.562], [1.483, 6.28, -11.205], [4.611, 6.329, -11.167], [2.497, 1.826, -10.641], [0.036, 2.15, -10.285], [3.027, 8.134, -10.25], [0.087, 8.369, -10.233], [3.052, 4.665, -10.036], [6.09, 4.71, -10.01], [3.09, 3.303, -8.483], [4.631, 6.559, -8.464], [1.541, 6.543, -8.455], [4.622, 2.275, -8.432], [6.154, 3.321, -8.461], [1.543, 2.278, -8.404], [0.016, 7.576, -8.403], [3.078, 7.556, -8.372], [4.621, 1.093, -6.968], [1.543, 1.098, -6.948], [3.079, 0.001, -6.944], [0.007, 0.001, -6.948], [4.622, 5.43, -6.922], [1.543, 5.416, -6.92], [3.087, 4.358, -6.919], [6.156, 4.366, -6.913], [4.618, 6.54, -5.393], [3.082, 3.26, -5.387], [4.62, 2.177, -5.392], [3.08, 7.633, -5.385], [1.542, 6.538, -5.394], [6.159, 3.26, -5.388], [1.541, 2.178, -5.386], [6.158, 7.632, -5.388], [0.0, 0.0, -3.848], [4.618, 5.442, -3.848], [0.0, 4.354, -3.848], [4.618, 1.088, -3.848], [3.079, 0.0, -3.848], [1.539, 5.442, -3.848], [3.079, 4.354, -3.848], [1.539, 1.088, -3.848], [1.539, 2.177, -2.309], [0.0, 7.619, -2.309], [1.539, 6.531, -2.309], [0.0, 3.265, -2.309], [4.618, 2.177, -2.309], [3.079, 7.619, -2.309], [4.618, 6.531, -2.309], [3.079, 3.265, -2.309], [3.079, 4.354, -0.77], [1.539, 1.088, -0.77], [3.079, 0.0, -0.77], [1.539, 5.442, -0.77], [6.157, 4.354, -0.77], [4.618, 1.088, -0.77], [6.157, 0.0, -0.77], [4.618, 5.442, -0.77], [4.618, 6.531, 0.77], [3.079, 3.265, 0.77], [4.618, 2.177, 0.77], [3.079, 7.619, 0.77], [1.539, 6.531, 0.77], [0.0, 3.265, 0.77], [1.539, 2.177, 0.77], [0.0, 7.619, 0.77], [0.0, 0.0, 2.309], [4.618, 5.442, 2.309], [0.0, 4.354, 2.309], [4.618, 1.088, 2.309], [3.079, 0.0, 2.309], [1.539, 5.442, 2.309], [3.079, 4.354, 2.309], [1.539, 1.088, 2.309], [1.539, 2.177, 3.848], [0.0, 7.619, 3.848], [1.539, 6.531, 3.848], [0.0, 3.265, 3.848], [4.618, 2.177, 3.848], [3.079, 7.619, 3.848], [4.618, 6.531, 3.848], [3.079, 3.265, 3.848], [3.08, 4.354, 5.391], [1.541, 1.091, 5.389], [3.079, -0.001, 5.392], [1.54, 5.444, 5.392], [0.0, 4.352, 5.393], [4.618, 1.091, 5.39], [0.002, 0.001, 5.39], [4.619, 5.445, 5.392], [4.619, 2.176, 6.933], [1.542, 6.532, 6.935], [4.621, 6.533, 6.933], [1.542, 2.174, 6.932], [3.08, 3.266, 6.934], [3.081, 7.622, 6.938], [6.16, 7.623, 6.937], [0.003, 3.265, 6.94], [4.622, 1.102, 8.475], [1.544, 5.438, 8.48], [1.542, 1.1, 8.476], [4.622, 5.438, 8.471], [3.083, 4.353, 8.474], [3.083, 0.008, 8.483], [0.002, 0.008, 8.483], [0.004, 4.357, 8.478], [1.542, 6.544, 10.008], [4.626, 6.537, 10.004], [3.083, 7.596, 10.012], [0.006, 7.606, 10.015], [3.083, 3.273, 10.036], [4.621, 2.177, 10.035], [1.548, 2.174, 10.037], [0.006, 3.271, 10.054], [4.623, 1.034, 11.472], [3.089, 4.441, 11.5], [1.555, 1.046, 11.493], [1.543, 5.49, 11.566], [0.003, 4.467, 11.496], [3.084, 0.012, 11.556], [0.013, 0.024, 11.565], [4.629, 5.481, 11.57], [1.473, 6.88, 13.114], [4.593, 6.859, 13.108], [1.638, 1.839, 13.323], [4.543, 1.579, 13.373], [1.555, 4.328, 13.383], [4.013, 3.97, 13.752], [0.017, 8.517, 14.238], [3.014, 8.44, 14.321], [6.08, 2.965, 14.71], [5.996, 5.52, 14.795], [3.069, 5.902, 14.89], [1.568, 1.319, 15.783], [4.492, 1.352, 15.861], [4.703, 7.317, 15.955], [1.672, 4.191, 15.976], [1.361, 7.234, 15.953], [4.426, 4.151, 16.204], [6.104, 5.633, 17.351], [6.212, 2.747, 17.361], [6.139, 8.766, 17.34], [3.036, 5.841, 17.442], [2.931, 2.667, 17.48], [3.018, 8.606, 17.33], [1.405, 7.162, 18.739], [1.49, 4.333, 18.77], [1.494, 1.249, 18.839], [4.671, 7.2, 18.697], [4.577, 4.243, 18.79], [4.582, 1.351, 18.756], [6.067, 5.817, 20.175], [6.184, 2.792, 20.098], [6.106, 8.525, 20.258], [3.076, 5.782, 20.153], [2.955, 2.871, 20.1], [3.057, 8.429, 20.079]]}}, {"contact_face": "(110)", "contact_strains_percent": [5.5, 5.5], "area_angstrom2": 26.8, "formula": "C24Cu14Si24Zn14", "electron_barrier_eV": 0.87, "hole_barrier_eV": 1.35, "interface_energy_J_per_m2": 2.13, "k_mesh": [6, 6, 1], "largest_force_eV_per_angstrom": 0.071, "relaxation_settled": true, "thickest_mixed_layer_angstrom": 0.0, "contact_atoms": 28, "contact_atoms_over_3.6_angstrom_from_the_semiconductors": 20, "structure_from_the_learned_potential": {"lattice_angstrom": [[3.079, 4.354, 0.0], [-3.079, 4.354, 0.0], [-1.539, -2.117, 32.984]], "species": ["Zn", "Zn", "Cu", "Cu", "Cu", "Cu", "Zn", "Zn", "Si", "Si", "C", "C", "Si", "C", "C", "Si", "Si", "C", "Si", "C", "Si", "C", "Si", "C", "Si", "C", "Si", "C", "Si", "C", "Si", "C", "Si", "C", "Si", "C", "Si", "C", "Si", "C", "Si", "C", "Si", "C", "Si", "C", "Si", "C", "C", "C", "Si", "Si", "C", "C", "Si", "Si", "Zn", "Zn", "Cu", "Cu", "Cu", "Cu", "Zn", "Zn", "Cu", "Zn", "Cu", "Zn", "Cu", "Zn", "Cu", "Zn", "Cu", "Zn", "Cu", "Zn"], "cartesian_positions_angstrom": [[-0.002, 1.876, -12.655], [-0.002, 6.234, -12.648], [1.533, 3.989, -12.324], [-1.538, 3.989, -12.324], [-1.548, 6.097, -10.767], [1.542, 6.097, -10.767], [-0.002, 8.516, -10.228], [-0.002, 4.177, -10.221], [-1.539, 2.232, -8.43], [1.539, 2.232, -8.43], [0.0, 7.609, -8.424], [0.0, 3.256, -8.424], [0.0, 0.004, -6.94], [-1.54, 5.435, -6.936], [1.538, 5.435, -6.936], [-0.0, 4.358, -6.939], [-1.539, 6.534, -5.393], [0.0, 7.622, -5.387], [-1.539, 2.18, -5.393], [-0.0, 3.269, -5.386], [-3.079, 4.354, -3.848], [-1.539, 5.442, -3.848], [0.0, 4.354, -3.848], [1.539, 5.442, -3.848], [-1.539, 6.531, -2.309], [0.0, 7.619, -2.309], [-1.539, 2.177, -2.309], [0.0, 3.265, -2.309], [-3.079, 4.354, -0.77], [-1.539, 5.442, -0.77], [0.0, 4.354, -0.77], [1.539, 5.442, -0.77], [-1.539, 6.531, 0.77], [0.0, 7.619, 0.77], [-1.539, 2.177, 0.77], [0.0, 3.265, 0.77], [-3.079, 4.354, 2.309], [-1.539, 5.442, 2.309], [0.0, 4.354, 2.309], [1.539, 5.442, 2.309], [-1.539, 6.531, 3.848], [0.0, 7.619, 3.848], [-1.539, 2.177, 3.848], [0.0, 3.265, 3.848], [-3.079, 4.357, 5.393], [-1.54, 5.445, 5.386], [-0.0, 4.357, 5.393], [1.539, 5.445, 5.386], [-0.001, 3.257, 6.934], [-0.001, 7.61, 6.934], [-1.54, 2.18, 6.94], [1.539, 2.18, 6.94], [-1.539, 5.429, 8.424], [1.54, 5.43, 8.425], [0.001, 4.405, 8.43], [0.001, 0.051, 8.43], [1.535, 6.347, 10.225], [-1.544, 6.333, 10.23], [0.002, 3.912, 10.758], [-0.012, 8.266, 10.758], [-0.003, 6.167, 12.325], [-0.003, 1.812, 12.325], [-1.541, 4.062, 12.636], [1.537, 4.064, 12.645], [-0.005, 4.217, 14.564], [1.537, 6.358, 14.441], [0.003, 8.57, 14.563], [-1.542, 6.361, 14.441], [-0.002, 2.012, 16.49], [1.538, 4.183, 16.485], [-0.002, 6.365, 16.49], [-1.541, 4.183, 16.487], [0.001, 8.565, 18.408], [-1.541, 6.368, 18.542], [-0.002, 4.211, 18.408], [1.537, 6.367, 18.54]]}, "structure_relaxed_in_r2scan": {"lattice_angstrom": [[3.079, 4.354, 0.0], [-3.079, 4.354, 0.0], [-1.54, -2.207, 32.888]], "species": ["Zn", "Zn", "Cu", "Cu", "Cu", "Cu", "Zn", "Zn", "Si", "Si", "C", "C", "Si", "C", "C", "Si", "Si", "C", "Si", "C", "Si", "C", "Si", "C", "Si", "C", "Si", "C", "Si", "C", "Si", "C", "Si", "C", "Si", "C", "Si", "C", "Si", "C", "Si", "C", "Si", "C", "Si", "C", "Si", "C", "C", "C", "Si", "Si", "C", "C", "Si", "Si", "Zn", "Zn", "Cu", "Cu", "Cu", "Cu", "Zn", "Zn", "Cu", "Zn", "Cu", "Zn", "Cu", "Zn", "Cu", "Zn", "Cu", "Zn", "Cu", "Zn"], "cartesian_positions_angstrom": [[-0.002, 1.913, -12.614], [-0.001, 6.268, -12.61], [1.536, 4.001, -12.323], [-1.539, 4.001, -12.323], [-1.544, 6.146, -10.739], [1.542, 6.146, -10.739], [-0.001, 8.533, -10.223], [-0.001, 4.185, -10.221], [-1.539, 2.225, -8.419], [1.54, 2.225, -8.419], [0.0, 7.594, -8.427], [0.0, 3.24, -8.427], [0.0, -0.0, -6.934], [-1.539, 5.425, -6.935], [1.54, 5.424, -6.935], [0.0, 4.354, -6.933], [-1.539, 6.534, -5.389], [0.0, 7.618, -5.388], [-1.539, 2.18, -5.389], [0.0, 3.264, -5.387], [-3.079, 4.354, -3.848], [-1.539, 5.442, -3.848], [0.0, 4.354, -3.848], [1.539, 5.442, -3.848], [-1.539, 6.531, -2.309], [0.0, 7.619, -2.309], [-1.539, 2.177, -2.309], [0.0, 3.265, -2.309], [-3.079, 4.354, -0.77], [-1.539, 5.442, -0.77], [0.0, 4.354, -0.77], [1.539, 5.442, -0.77], [-1.539, 6.531, 0.77], [0.0, 7.619, 0.77], [-1.539, 2.177, 0.77], [0.0, 3.265, 0.77], [-3.079, 4.354, 2.309], [-1.539, 5.442, 2.309], [0.0, 4.354, 2.309], [1.539, 5.442, 2.309], [-1.539, 6.531, 3.848], [0.0, 7.619, 3.848], [-1.539, 2.177, 3.848], [0.0, 3.265, 3.848], [-3.078, 4.356, 5.391], [-1.539, 5.441, 5.389], [0.0, 4.356, 5.391], [1.54, 5.441, 5.389], [0.0, 3.248, 6.938], [-0.0, 7.602, 6.938], [-1.539, 2.177, 6.935], [1.54, 2.177, 6.936], [-1.539, 5.418, 8.43], [1.539, 5.419, 8.431], [0.0, 4.403, 8.424], [0.0, 0.049, 8.425], [1.536, 6.364, 10.227], [-1.542, 6.354, 10.23], [0.006, 3.971, 10.75], [-0.01, 8.325, 10.75], [-0.003, 6.175, 12.336], [-0.002, 1.821, 12.336], [-1.541, 4.083, 12.624], [1.537, 4.086, 12.635], [-0.007, 4.215, 14.535], [1.537, 6.371, 14.423], [0.003, 8.569, 14.535], [-1.542, 6.374, 14.423], [-0.002, 2.055, 16.458], [1.538, 4.211, 16.456], [-0.002, 6.408, 16.458], [-1.542, 4.211, 16.459], [-0.002, 8.557, 18.379], [-1.541, 6.361, 18.49], [-0.002, 4.204, 18.379], [1.537, 6.362, 18.489]]}}], "notes_on_the_results": {"notes": ["the search could add or remove atoms at the chemical potentials given, as if from a reservoir, and the interface energy includes what that gained; had the two crystals been their only source, with pure elements left over, the same cells would give 2.22 J/m², or less if those elements reacted in turn"]}, "run_times": ["structure search with the learned potential PET-MAD, 4 runs (76 to 164 atoms): 567 to 886 s each on 16 vCPUs (AMD EPYC).", "r²SCAN relaxation in our DFT code, 2 runs (76 to 164 atoms): 89 to 224 s each on 16 vCPUs (Intel Xeon).", "r²SCAN single point in our DFT code (164 atoms): 894 s on 16 vCPUs (Intel Xeon).", "r²SCAN single point in our DFT code (76 atoms): 78 s on 16 vCPUs (Intel Xeon)."]}